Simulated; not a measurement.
{"step": "CH2C* → CH2* + C*", "face": "ScSi(010)", "about": "Part of a network of reactions for the thermal atomic layer deposition of ScSi on itself. The slab was cut from the crystal at rev-vdW-DF2's lattice (a = 3.975, b = 9.870, c = 3.658 Å), and is 7.6 Å thick, with its lowest 50% of atoms held and Sc and Si outermost. In rev-vdW-DF2 it had the lowest surface energy of 26 endings of 9 low-index faces that aren't polar, each in its smallest cell, at chemical potentials midway between those of the film's equilibria with its two neighbouring solids. In rev-vdW-DF2's tests of this slab with Cl, CO and an adatom, a finer k-mesh than the energies' moved an energy of adsorption by up to 0.01 eV (0.6%), a wider cell (where the site was the same) by 0.007 eV (0.3%), and more held layers by 0.02 eV (1.1%), where the percentages are of those energies' mean size. Its low work function can bring the program's warning of density in the vacuum, but 7.5 Å more vacuum moved the energies of HN(CH₃)₂, CH₃ and Br by at most 0.001 eV (0.1% of their binding).", "method": "Plane-wave PAW DFT in our DFT code. rev-vdW-DF2 made the structures and vibrations, from starts that learned potentials proposed, and r²SCAN+rVV10, optB88-vdW and RPBE are single points on those structures. optB88-vdW is close kin to rev-vdW-DF2, so their agreement shows little, and RPBE has no dispersion, so it binds large fragments too weakly. A star marks what is adsorbed. Each fragment is alone in its cell on a clean face, where a film that grows is crowded and rough. Energies are electronic, with no zero-point energy unless they say so. The slab is Sc32Si32, with its lowest 32 atoms held, in a cell of 1.16 nm² by 22.5 Å, with a dipole correction. Its k-mesh is 2×2 shifted for structures and 3×3 for energies, which are extrapolated from a Gaussian smearing of 0.2 eV. Each energy had a search for lower electronic states. rev-vdW-DF2's also tested for a magnet, and the other methods have spin only where it found one. Wavenumbers are with the slab held still, so by the reduced mass the stretch of a bond to one of its atoms is too low, by up to about half where that atom is much the lighter. Reactants and products are each at their lowest found, and apart, from runs that aren't among those timed here. Atoms count as bonded within 1.22 times the sum of their covalent radii plus 0.1 Å, and hollows of different stacking aren't told apart.", "search": "The learned potential PET-MAD began 18 scans and 40 guesses with the bonds half made, and refined the lowest, which it also tried at 24 other places. Another learned potential climbed from 32 copies of the lowest tops. DFT tried 3 of the lowest paths, and a lower one may exist. Moves between sites and conformers are taken to be faster than the step. One calculator jumped between all these structures, which is the likely cause of any warning on its trajectory's energy.", "known_errors": ["Against 15 barriers of small molecules on Ru, Rh, Ir and NiAl, derived from measurements (three are those of functionals that match molecular beams, one of them RPBE), the mean absolute error was 0.41 eV (46% of the mean size) in rev-vdW-DF2, 0.50 (55%) in r²SCAN+rVV10, 0.35 (39%) in optB88-vdW and 0.16 (18%) in RPBE. On average rev-vdW-DF2 put the 7 from the gas 0.56 eV (77%) too low, the 5 splittings on the surface 0.29 eV (31%) too low and the 3 recombinations 0.28 eV (22%) too high. In rev-vdW-DF2, 29 differences between them of over 0.2 eV (0.87 on average) were 58% off, and 86% had the right sign. So rev-vdW-DF2 missed our pass mark (0.2 eV and 25%, with differences under 50% off and 85% right in sign). RPBE met it. Trends between faces are barely tested. No measured case had a halogen, a precursor or a large ligand, or was on Mo or a silicide.", "A random 162 steps were searched again on PET-MAD alone, about three times as hard and from another seed. In rev-vdW-DF2 its top was over 0.1 eV lower (about 14% of a typical barrier) in 24, and that much higher in 11. Only 10 of the lower ones were converged saddles that lead to the products, and those were at most 0.5 eV lower.", "As a test of the program alone, VASP made r²SCAN+rVV10 single points on the same structures for 1099 steps of smaller fragments without spin. Its barriers differed from our DFT code's by a mean 0.004 eV (0.6% of their mean size), and by at most 0.03."], "outcome": "The top is a saddle that was converged on DFT's forces, with a negative curvature along its mode. DFT relaxations from its two sides gave the structures before and after it. Those could stop at 0.05 eV/Å, so either may be a shelf and no true minimum.", "top_above_the_reactants_eV": {"rev-vdW-DF2": 1.79, "r²SCAN+rVV10": 1.86, "optB88-vdW": 1.71, "RPBE": 1.79, "range": "0.15 eV, 8% of their mean size (0.15 eV without RPBE)"}, "reaction_energy_eV": {"rev-vdW-DF2": 0.93, "r²SCAN+rVV10": 0.97, "optB88-vdW": 0.95, "RPBE": 1.12, "range": "0.19 eV, 19% of their mean size (0.04 eV without RPBE)", "signs": "agree"}, "rates": {"about": "By transition-state theory, at kT/h over the highest in free energy of the top and the two sides, with no tunnelling, diffusion or count of equivalent paths. Where two fragments meet, a constant is per site, and is to be multiplied by both coverages. The adsorbate's atoms vibrate harmonically on a rigid slab, with imaginary modes and those under 50 cm⁻¹ raised to that, which understates the entropy of what is loosely bound.", "°C": [200, 300, 400], "forward": {"rev-vdW-DF2_zero_point_change_to_the_top_eV": -0.09, "rev-vdW-DF2_prefactor_over_the_top_at_300_°C_per_s": "1.1e+13", "log10_rate_constant_per_s": {"rev-vdW-DF2": [-5.2, -1.9, 0.3], "r²SCAN+rVV10": [-5.9, -2.5, -0.2], "optB88-vdW": [-4.3, -1.2, 1.0], "RPBE": [-5.1, -1.9, 0.4], "range": [1.6, 1.3, 1.2], "range_without_RPBE": [1.6, 1.3, 1.2]}}, "backward": {"rev-vdW-DF2_zero_point_change_to_the_top_eV": -0.05, "rev-vdW-DF2_prefactor_over_the_top_at_300_°C_per_s": "8.3e+12", "log10_rate_constant_per_s": {"rev-vdW-DF2": [4.2, 5.8, 6.9], "r²SCAN+rVV10": [3.9, 5.5, 6.7], "optB88-vdW": [5.2, 6.6, 7.6], "RPBE": [6.3, 7.5, 8.4], "range": [2.4, 2.0, 1.7], "range_without_RPBE": [1.3, 1.1, 0.9]}}}, "in_rev-vdW-DF2": {"apart": {"CH2C*": "C to 3 Sc and 1 Si; C to 2 Sc; H to 1 Sc", "CH2*": "C to 2 Sc and 1 Si", "C*": "C to 3 Sc and 2 Si"}, "along_the_path": {"before": {"eV_against_the_top_on_the_structures_mesh": -1.77, "parting_C1–C2_Å": 1.48, "bonded": "C to 3 Sc and 1 Si; C to 2 Sc; H to 1 Sc"}, "top": {"eV_against_the_top_on_the_structures_mesh": 0.0, "parting_C1–C2_Å": 2.64, "bonded": "C to 2 Sc and 1 Si; C to 2 Sc"}, "after": {"eV_against_the_top_on_the_structures_mesh": -0.25, "parting_C1–C2_Å": 3.29, "bonded": "C to 2 Sc and 1 Si; C to 2 Sc"}}, "at_the_top": {"bonds_to_the_slab_Å": {"C1–Si(s)": [1.82], "C1–Sc(s)": [2.19, 2.22], "C2–Sc(s)": [2.22, 2.23]}, "own_bonds_Å": {"C2–H3": 1.12, "C2–H4": 1.11}, "bader_charge_e": -2.67, "bader_charges_e": {"C1": -1.8, "C2": -0.81, "H3": -0.07, "H4": 0.01}, "work_function_eV": {"clean": 2.93, "with_it": 3.42}, "d_band_centre_of_the_bonded_atoms_when_clean_eV": 1.38, "largest_move_of_a_slab_atom_Å": 0.42, "wavenumbers_cm-1": "257i 219 238 292 393 415 483 537 635 1283 2769 2950", "structure_Å": "C1 0.00 0.00 0.86; C2 1.86 -1.60 1.82; H3 1.74 -2.56 2.39; H4 1.77 -0.78 2.55; Si(s) 0.54 -0.44 -0.82; Sc(s) 0.29 2.08 0.14; Sc(s) -2.02 -0.42 0.12; Sc(s) 0.82 -2.82 0.28; Sc(s) 3.03 -0.56 0.24"}}, "run_times": ["a search for a fragment's poses with the learned potential PET-MAD (68 atoms): 117 s on 16 vCPUs (AMD EPYC).", "a search for a step's saddles with the learned potential PET-MAD (68 atoms): 729 s on 16 vCPUs (AMD EPYC).", "rev-vdW-DF2 search for a saddle and its ends in our DFT code, with the learned potential PET-MAD choosing the steps (68 atoms): 1,546 s on 16 vCPUs (Intel Xeon).", "rev-vdW-DF2 relaxation of a slab in our DFT code (64 atoms): 66 s on 16 vCPUs (Intel Xeon).", "rev-vdW-DF2 single point on a slab in our DFT code, with a search for lower electronic states, 3 runs (64 to 68 atoms): 38 to 219 s each on 16 vCPUs (AMD EPYC, Intel Xeon).", "r²SCAN+rVV10 single point on a slab in our DFT code, with a search for lower electronic states, 2 runs (64 to 68 atoms): 202 to 267 s each on 16 vCPUs (Intel Xeon).", "optB88-vdW single point on a slab in our DFT code, with a search for lower electronic states, 2 runs (64 to 68 atoms): 47 to 55 s each on 16 vCPUs (AMD EPYC).", "RPBE single point on a slab in our DFT code, with a search for lower electronic states, 2 runs (64 to 68 atoms): 60 to 61 s each on 16 vCPUs (Intel Xeon).", "searches for saddles and their ends with a learned potential, and not DFT (68 atoms): 30 s on one shared H100.", "rev-vdW-DF2 force constants of an adsorbate by finite differences in our DFT code (68 atoms): 287 s on 16 vCPUs (Intel Xeon)."]}